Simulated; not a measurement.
{"formula": "ScGaCr2O6", "space_group": "R3", "property": "lattice thermal conductivity", "of": {"temperature_K": 300}, "method": {"name": "the phonons' Boltzmann equation with three-phonon, four-phonon and isotope scattering but none by spins, and wave-like tunnelling between branches, on forces from r²SCAN+U", "program": "The DFT code, phono3py 4.13 and FourPhonon 1.3, with our own scripts for the force constants", "known_error": "In our test of r²SCAN near 300 K on 44 crystals that are bonded in three dimensions, it lay typically 13% above single crystals' measured values and 50% above polycrystals', and one in ten was off by a factor of 2. None of those was a metal or a magnet, or held hydrogen."}, "notes": ["The conductivity is a mean over directions, for the perfect lattice as it is at 0 K, whether or not that survives to this temperature.", "The force constants were fitted to the forces in 142 randomly displaced supercells, with Born charges found by perturbation theory with PBEsol+U, on the crystal as relaxed in that, with a U of 2.8 eV on Cr.", "The forces are those of the ferromagnetic state that was calculated, at 0 K. Heat that the spins carry is left out, and so is their scattering of phonons. That scattering would lower the lattice's part, above all where the spins are disordered. In our test at 300 K, MnF₂, MnO and MnTe, and NiO and Fe₂O₃ with a U, came out at 0.7 to 1.4 times their measured conductivities, but Cr₂O₃ at 3.4 times.", "The strongest bonds set the cubic forces' share, which says little of a loosely held atom.", "The carriers' medians are weighted by the heat that each mode carries, and that of the free path needn't be the product of the other two. These medians follow whichever modes still carry the heat, so more scattering can raise them.", "Branches are counted from the lowest at each wavevector.", "The phonons' mesh has 1,089 wavevectors, and a listed mode's share of the heat is that of all its equivalent wavevectors together. The modes nearest Γ also stand for the longer waves that the mesh misses, so their shares, and those of the lowest frequencies, depend on the mesh.", "Tunnelling between branches is in the conductivity, and is left out of the shares of the heat and of the medians.", "The crystal is taken as perfectly ordered, and any mixing of its elements on one kind of site, as in a solid solution, would usually lower the conductivity, and greatly if their masses differ widely.", "An element's sites are numbered in the order in which the structure lists them.", "The heat capacity and the diffusivity too are the vibrations' alone.", "Wavevectors q are in the reciprocal axes of the conventional cell.", "The remaining notes are on the crystal's structure and ground state.", "In our tests on oxides, the gap in r²SCAN with a U missed measured ones by 0.5 eV on average, and was about as often too wide as too narrow.", "r²SCAN+U can choose the wrong magnetic order, or give one to a crystal that really has none."], "values": {"conductivity_W_per_m_K": 17, "conductivity_by_axis_W_per_m_K": {"a": 17, "b": 17, "c": 16}, "isotopically_pure_conductivity_W_per_m_K": 17, "conductivity_in_100_nm_grains_W_per_m_K": 9.0, "frequency_below_which_heat_is_carried_in_100_nm_grains_cm-1": {"50%": 122, "90%": 279}, "percent_of_heat_by_the_lowest_three_branches_in_100_nm_grains": 75, "lattice_thermal_diffusivity_mm2_per_s": 5.6, "isochoric_heat_capacity_MJ_per_m3_K": 2.98, "heat_carriers": {"median_free_path_nm": 84, "median_speed_km_per_s": 4.3, "median_lifetime_ps": 15, "percent_of_heat_capacity_that_carries_half_the_heat": 0.63}, "frequency_below_which_heat_is_carried_cm-1": {"50%": 87, "90%": 223}, "percent_of_heat_by_frequency_cm-1": {"0 to 50": 18, "50 to 100": 39, "100 to 150": 25, "150 to 200": 7, "200 to 250": 3, "250 to 300": 5, "over 300": 4}, "percent_of_heat_by_branch": {"1": 29, "2": 28, "3": 30, "4": 2, "5": 1, "6": 2, "7 to 30": 10}, "modes_that_carry_the_most_heat": [{"branch": 3, "at": "q = (1/11, 0, 0)", "equivalent_wavevectors": 6, "frequency_cm-1": 59, "speed_km_per_s": 8.4, "lifetime_ps": 61, "percent_of_heat": 9.5}, {"branch": 2, "at": "q = (1/11, 0, 0)", "equivalent_wavevectors": 6, "frequency_cm-1": 34, "speed_km_per_s": 4.8, "lifetime_ps": 70, "percent_of_heat": 3.7}, {"branch": 3, "at": "q = (0, 0, 1/3)", "equivalent_wavevectors": 2, "frequency_cm-1": 63, "speed_km_per_s": 7.5, "lifetime_ps": 61, "percent_of_heat": 3.5}, {"branch": 1, "at": "q = (1/11, 0, 0)", "equivalent_wavevectors": 6, "frequency_cm-1": 30, "speed_km_per_s": 4.3, "lifetime_ps": 80, "percent_of_heat": 3.3}, {"branch": 1, "at": "q = (0, 1/11, 1/3)", "equivalent_wavevectors": 6, "frequency_cm-1": 45, "speed_km_per_s": 4.2, "lifetime_ps": 68, "percent_of_heat": 2.7}, {"branch": 2, "at": "q = (0, 1/11, 1/3)", "equivalent_wavevectors": 6, "frequency_cm-1": 50, "speed_km_per_s": 4.7, "lifetime_ps": 52, "percent_of_heat": 2.6}, {"branch": 3, "at": "q = (1/11, 0, 1/3)", "equivalent_wavevectors": 6, "frequency_cm-1": 87, "speed_km_per_s": 7.9, "lifetime_ps": 18, "percent_of_heat": 2.5}, {"branch": 1, "at": "q = (1/11, 0, 1/3)", "equivalent_wavevectors": 6, "frequency_cm-1": 45, "speed_km_per_s": 4.2, "lifetime_ps": 60, "percent_of_heat": 2.4}], "heat_capacity_weighted_anharmonic_linewidth_percent_of_frequency": 1.2, "cubic_forces_at_classical_thermal_displacements_percent_of_harmonic": 14, "four_phonon_percent_of_heat_carrying_phonons_scattering": 3, "tunnelling_percent_of_conductivity": 2}, "structure": {"cell": {"a": 5.079, "c": 13.655}, "sites": [["Sc", "3a", 0, 0, 0], ["Ga", "3a", 0, 0, 0.4956], ["Cr", "3a", 0, 0, 0.291], ["Cr", "3a", 0, 0, 0.7926], ["O", "9b", 0.0033, 0.3103, 0.8868], ["O", "9b", 0.0204, 0.7155, 0.39]], "relaxed_in": "r²SCAN+U (U = 1 eV on Cr)", "starting_structure": "a calculated one from the Alexandria database"}, "ground_state": {"method": "r²SCAN+U", "program": "dft", "energy_above_hull_meV_per_atom": 38, "magnetic_order": "ferromagnetic"}, "notes_on_the_results": {"notes": ["The conductivity would be 3% higher without four-phonon scattering, and unchanged in the relaxation-time approximation.", "Our own correction for the longest sound waves, which phono3py's mesh samples poorly, gives 15% of the conductivity.", "The grains' walls are taken to scatter every phonon. The conductivity in grains includes 0.33 W/(m K) of tunnelling, which was calculated again with the walls' scattering added to the modes' widths.", "By the fitted force constants, the lowest optical mode at Γ is 202 cm⁻¹, moving the atoms mostly along c, with 56% of its kinetic energy on Ga, 25% on Cr (22% on Cr2) and 15% on Sc; and the lowest mode of the waves that double the cell, at q = (1/2, 0, 1/2), is 140 cm⁻¹, with 45% of its kinetic energy on Ga, 25% on O (16% on O2) and 24% on Cr (16% on Cr1). A mode can be low because its atoms are heavy, so these shares needn't show which atom is held most loosely.", "A separate calculation of its harmonic spectrum, by frozen waves, found no imaginary mode at its own wavevectors."]}, "run_times": {"this_property": ["Drawing of randomly displaced supercells: 2 s on 4 vCPUs (AMD EPYC).", "r²SCAN+U single point, 114 runs (spin-polarised): from 7 s (40 atoms, 9 k-points) to 24 s (50 atoms, 16 k-points) on 16 vCPUs, summing to 27 min.", "r²SCAN+U single point, 32 runs (spin-polarised): from 18 s (30 atoms, 9 k-points) to 32 s (40 atoms, 2×2×2 k-mesh) on 4 vCPUs (AMD EPYC), summing to 14 min.", "PBEsol+U single point, 2 runs (10 atoms, spin-polarised): 7 s (98 k-points) and 19 s (432 k-points) on 4 vCPUs (AMD EPYC).", "PBEsol+U relaxation (10 atoms, 98 k-points, spin-polarised, 6 steps): 15 s on 4 vCPUs (AMD EPYC).", "PBEsol+U single point with band energies (10 atoms, 432 k-points, bands at 90 k-points, spin-polarised): 10 s on 16 vCPUs (AMD EPYC).", "PBEsol+U single point with band energies, 2 runs (10 atoms, 432 k-points, spin-polarised): 18 s (bands at 15 k-points) and 22 s (bands at 22 k-points) on 4 vCPUs (AMD EPYC).", "PBEsol+U DFPT permittivity and Born charges with their ground state (10 atoms, 162 k-points, further k-points of its own for the field's response, spin-polarised): 17 s on 16 vCPUs (AMD EPYC).", "phono3py and FourPhonon, phonon Boltzmann transport with three-phonon scattering and randomly sampled four-phonon processes, after a fit of force constants to given forces (10 atoms, 1,089 three-phonon q-points): 4.8 min on 16 vCPUs (AMD EPYC).", "Together these used 9.5 vCPU-hours."]}}